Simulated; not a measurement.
{"formula": "LaY3Rh4", "space_group": "R-3m", "property": "plasma frequency and Fermi velocity", "method": {"name": "r²SCAN", "program": "The DFT code and BoltzTraP2 26.3.1", "known_error": "In our tests on 28 metals, its plasma frequencies missed the measured ones by 13% in the median and were mostly too high, most of all in the magnets Fe and FeSn, at 1.7 and 2.6 times the measured."}, "notes": ["BoltzTraP2 interpolated the bands from 6944 irreducible k-points. The sums over the Fermi surface are at 300 K, without spin–orbit coupling. The plasma frequency is Drude's, unscreened. All electrons are taken to have one mean free path λ, which isn't calculated. Correlations that make electrons heavier are left out."], "structure": {"cell": {"a": 4.886, "c": 24.044}, "sites": [["La", "3a", 0, 0, 0], ["Y", "3b", 0, 0, 0.5], ["Y", "6c", 0, 0, 0.2473], ["Rh", "6c", 0, 0, 0.1267], ["Rh", "6c", 0, 0, 0.377]], "relaxed_in": "r²SCAN", "starting_structure": "a calculated one from the Alexandria database"}, "values": {"plasma_frequency_eV": 3.86, "rms_fermi_velocity_1e5_m_per_s": 4.43, "resistivity_times_mean_free_path_1e-16_ohm_m2": 16.3, "lowest_plasma_frequency_eV": 3.78, "highest_plasma_frequency_eV": 3.9, "resistivity_times_mean_free_path_along_best_axis_1e-16_ohm_m2": 16.1, "resistivity_times_mean_free_path_along_worst_axis_1e-16_ohm_m2": 16.9}, "ground_state": {"method": "r²SCAN", "program": "dft", "energy_above_hull_meV_per_atom": 60, "magnetic_order": "none"}, "notes_on_the_results": {"notes": ["The plasma frequency is 3.90 eV in the ab plane and 3.78 along c, with a root mean square of 3.86. On their own k-mesh, these sums have 0.60 states per eV and atom at the Fermi level.", "The resistivity times λ is 16.1 × 10⁻¹⁶ Ω m² in the ab plane and 16.9 along c, with a harmonic mean of 16.3."]}, "run_times": {"this_property": ["r²SCAN single point with band energies (8 atoms, 256 k-points, bands at 58 k-points): 15 s on 4 vCPUs (AMD EPYC).", "r²SCAN single point with band energies, 15 runs (8 atoms, 256 k-points): from 9 s (bands at 144 k-points) to 27 s (bands at 1,388 k-points) on 16 vCPUs (AMD EPYC), summing to 4.6 min.", "BoltzTraP2, band interpolation and Boltzmann transport, 5 runs (8 atoms): from 3 s (4 bands, 58 irreducible k-points) to 31 s (5 bands, 2,480 irreducible k-points) on 4 vCPUs (AMD EPYC), summing to 54 s.", "BoltzTraP2, band interpolation and Boltzmann transport (8 atoms, 5 bands, 6,944 irreducible k-points): 3.8 min on 32 vCPUs (AMD EPYC).", "Together these used 3.3 vCPU-hours."]}}